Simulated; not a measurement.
{"formula": "BiSbTeSe2", "space_group": "R3m", "property": "the electronic and static permittivities, Born charges and optical vibrations at Γ", "method": {"name": "the dielectric response, starting from the crystal as relaxed in r²SCAN", "program": "our DFT code", "run_in": "r²SCAN", "as_run": ["Our DFT code calculated the response to a field and the vibrations at Γ by perturbation theory in r²SCAN, for the relaxed crystal. The k-mesh may be coarse for the vibrations. It wasn't refined further, since a small error in their forces would change the static permittivity by under 4%."], "by_quantity": ["birefringence: r²SCAN, of the electrons alone, at long wavelengths; in size", "refractive index: r²SCAN, of the electrons alone, at long wavelengths"], "in_general": "Perturbation theory gives the electronic permittivity and, except in most magnets, the Born charges. Where it can't take the ground state's functional, another stands in. Harmonic vibrations give the ions' part. Against measurements, r²SCAN's electronic permittivity was typically 5% off (HSE06's 2%), at worst 31% high or 66% low, and the top frequency 3%. Across 120 crystals, r²SCAN's static permittivity was typically 4% off below 20, and 21% above. Our DFT code gives the electrons' response and force constants. A repeat uses VASP. Our own scripts take slopes where runs give only forces or Berry phases, impose symmetry and sum rules, find the modes, and apply Gonze and Lee's formulas.", "caveats": ["The real crystal has Bi and Sb mixed on one site, and Te and Se on another. This is an ordered model of it, with one element in each plane."]}, "notes": ["Our DFT code calculated the response to a field and the vibrations at Γ by perturbation theory in r²SCAN, for the relaxed crystal. The k-mesh may be coarse for the vibrations. It wasn't refined further, since a small error in their forces would change the static permittivity by under 4%."], "caution": "Some of these results are doubtful; see the notes after them.", "values": {"electronic_permittivity": 18.41, "static_permittivity": 76.8, "refractive_index": 4.291, "birefringence": 1.375, "lowest_optical_vibration_at_Γ_in_cm⁻¹": 39, "highest_vibration_at_Γ_without_the_longitudinal_shift_in_cm⁻¹": 185, "highest_vibration_at_Γ_with_the_longitudinal_shift_in_cm⁻¹": 186}, "structure": {"cell": {"a": 4.194, "c": 30.693}, "sites": [["Bi", "3a", 0, 0, 0], ["Sb", "3a", 0, 0, 0.2114], ["Te", "3a", 0, 0, 0.8216], ["Se", "3a", 0, 0, 0.3836], ["Se", "3a", 0, 0, 0.6047]], "relaxed_in": "r²SCAN", "starting_structure": "a calculated one, made by putting other elements into a structure from the Materials Project or the Crystallography Open Database and relaxing it with the learned potential PET-OMat"}, "notes_on_the_results": {"notes": ["Electronic permittivity ε∞, with the ions held: 22.09 in the plane of a and b and 11.05 along c, with a mean of 18.41. Well below the gap and above the vibrations, the mean gives a refractive index of 4.291, and the birefringence is 1.375, with the lower index for a field along c. In r²SCAN, whose gaps are usually too narrow, the least direct gap is only 0.75 eV, and spin–orbit coupling is left out, so the index and the figures that follow from it may be far off.", "Born charges in e, as means over directions: Bi +5.61 (principal values +2.35, +7.24 and +7.24), Sb +4.95 (principal values +1.96, +6.44 and +6.44), Te −2.29 (principal values −3.33, −3.33 and −0.21), Se1 −3.61 (principal values −4.79, −4.79 and −1.27), Se2 −4.65 (principal values −5.56, −5.56 and −2.83). For a shift and a field along c they are +2.35, +1.96, −0.21, −1.27 and −2.83.", "Static permittivity, with the ions free and the cell held: 108 in the plane of a and b and 13.6 along c, with a mean of 76.8. Of the 58.4 that the ions add to the mean, 57.2 comes from the vibration at 70 cm⁻¹ (kinetic energy 54% Se, 26% Sb and 16% Bi). The lowest vibration that adds 0.1 or more is at 39 cm⁻¹ (42% Bi, 29% Sb and 23% Te), and adds 0.20. The polar vibrations' mean frequency, weighted by what each adds and taken over inverse squares, is 71 cm⁻¹.", "Optical vibrations at Γ, without the longitudinal shift, in cm⁻¹: 39* (×2), 68*, 70* (×2), 120* (×2), 131* (×2), 142*, 165*, 185*. Those marked * are infrared-active. The lowest one's kinetic energy is 42% Bi, 29% Sb and 23% Te, and the highest one's 51% Sb, 31% Te and 13% Se. With the field that a long polar wave brings, the highest frequency in any direction is 186 cm⁻¹, and that vibration's kinetic energy is 57% Sb, 31% Te and 11% Se."], "on_the_method": {"caveats": ["In r²SCAN, whose gaps are usually too narrow, the least direct gap is only 0.75 eV, and spin–orbit coupling is left out, so the index and the figures that follow from it may be far off."]}}, "run_times": {"this_calculation": ["Our DFT code, r²SCAN DFPT Γ-point phonons, permittivity and Born charges with their ground state (5 atoms, 338 k-points, 1,352-point k-mesh for the density and further k-points of its own for the field's response): 2.2 min on 16 vCPUs (AMD EPYC)."]}}